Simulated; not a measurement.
{"reaction": "[Cu(SO₃)(H₂O)₃] + e⁻ ⇌ [Cu(SO₃)(H₂O)₂]⁻ + H₂O", "what": "Reduction of Cu(II) with 1 × sulfite, at a net charge of 0, to Cu(I), with no proton", "ligand": {"name": "sulfite", "as_a_neutral_molecule": "H₂SO₃", "SMILES_without_its_movable_protons,_and_with_its_donors_numbered": "[O-:1][S:4]([O-:2])=[O:3]"}, "about": "An equilibrium in water at 25 °C and infinite dilution, of the sort that decides what wet etches, cleans and polishes dissolve and keep in solution. A complex here has one central atom, and is given in its lowest form found, with whatever number of bound waters that has. Ions and ligands are crossed to fill series, so many of these species would really precipitate, polymerise or react further, or form too slowly to be seen, and none of that is considered.", "series": ["Reduction of M(II) with 1 × sulfite, at a net charge of 0, to M(I), with no proton", "Reduction of Cu(II) with 1 × L, at a net charge of 0, to Cu(I), with no proton", "Reduction of Cu(II) with n × sulfite, at a net charge of +2 − 2n, to Cu(I), with no proton", "Reduction of Cu(II) with 1 × sulfite, at a net charge of q, to Cu(I), with no proton"], "method": {"solvent": "There are two models of the water, both inside a continuum. The fuller one gives each solute 12 explicit outer waters, beyond any that are bound to its centre. The other has no outer waters. The continuum has no hydrogen bonds, and hydrates small or highly charged ions too weakly, so without outer waters a reaction that neutralises charge is often too favourable by many powers of ten.", "structures": "The learned potential OrbMol-v2, with a cheap continuum and corrections from DFT, searched the number of bound waters, the donors, the protons' places, the shape and the conformation. The lowest forms were then relaxed in B3LYP-D4 by PySCF, in C-PCM water with SMD's radii, with def2-SVP on H to F, def2-TZVP on heavier atoms (less the main groups' f functions), and diffuse functions on N, chalcogens and halogens. They were ranked by their free energy in ωB97M-V, the main method, less 8 kJ/mol for each bound water, which is our estimate of its gain from outer waters. The lowest was given outer waters, as were any close second and any likely form with one or two more bound waters, which may last only among outer ones. The lowest of those was then taken, by that method and the potential's vibrations, or by DFT's own where those were in doubt. It's used in every method. The model with no outer waters uses the form from which that cluster was begun, which needn't be its own lowest. Except under its clusters, a species is described below as it is with no outer waters.", "outer_waters": "The learned potential searched about 250 arrangements of the outer waters on that form, and B3LYP-D4 relaxed the whole of the likeliest cluster in which the solute keeps its protons and ligands. Its vibrations are from one-sided differences of DFT's forces, less the potential's estimate of their anharmonic error. A solute X has the chemical potential of X(H₂O)₁₂, less that of (H₂O)₁₂ at a twelfth of the liquid's concentration. One minimum so stands for the liquid's many arrangements. Bound waters may come off as it relaxes, which leaves more than 12 outer ones, and those further ones are subtracted at water's own chemical potential. The solute's conformation isn't searched again among the waters, so it may keep an inner hydrogen bond that they would really open. A free ligand, or an ion with only water's ligands, usually has the mean of two or three independent searches. Any CCSD(T) value with outer waters is ωB97M-V's, plus what CCSD(T) changes in the reaction without them, in which each proton is for this counted as H₃O⁺ less H₂O. There is none if a species has another form among the waters.", "free_energies": "All methods share the terms for nuclear motion: a rigid rotor with B3LYP-D4's unscaled harmonic vibrations, from differences of its forces, with Grimme's free-rotor entropy for modes under about 100 cm⁻¹. Small imaginary wavenumbers, which waters' nearly free turns often give, count as real. The terms include the spin's multiplicity and the symmetry number, which for a complex and its clusters is that of its donors on the nearest ideal polyhedron, halved if it's chiral and its ligand isn't. A linear complex has the whole molecule's, if that is larger. Other forms, conformers and orbital degeneracy aren't counted. Solutes are at 1 mol/L, and water is the pure liquid.", "energies": "Final energies are single points by PySCF, in the def2-TZVPD basis with density fitting, in SMD's continuum of water at 25 °C, with SMD18's radii for Br and I and at least 2 Å for each metal. Elements past Kr have def2's scalar-relativistic core potentials, and there is no other relativity, no spin–orbit coupling and no counterpoise correction. The second continuum is C-PCM, with 1.2 times the van der Waals radii (1.32 Å for H, and at least 2.4 Å for metals) and no surface tensions. The values in a vacuum are on the same structures. There most ions with two or more negative charges don't bind their last electrons, which only the basis holds in. Open shells are unrestricted. Several fillings of the centre's open shell were tried where its levels lie close.", "water": "With outer waters, a water molecule's chemical potential is the step from (H₂O)₁₂ to (H₂O)₁₃, by the means of about 16 searches of each. Without them, it's that of one molecule in the continuum, at 55.34 mol/L.", "protons": "With outer waters, the proton's chemical potential is calculated, as the step from (H₂O)₁₂ to H⁺(H₂O)₁₂. Without them it isn't calculated: its hydration free energy is −1112.5 kJ/mol, which Tissandier and colleagues derived from measurements (as given by Kelly, Cramer and Truhlar, J. Phys. Chem. B 111, 408).", "electrons": "The electron is at the standard hydrogen electrode, with H₂ gas at 1 bar calculated in the same method.", "properties": "Charges, spins and Wiberg's bond orders are of ωB97M-V's orbitals in SMD, in intrinsic atomic orbitals that are built on the free atoms' Hartree–Fock orbitals. The frontier levels are that calculation's too, where the lowest empty one is often a diffuse state, and the dipole is about the centre of mass.", "tests": "Of 464 species that were searched again with twice the starts, 13 came out over 14 kJ/mol lower with outer waters, which is 2.5 powers of ten in a constant, and 13 as much higher. The largest fall was 25 kJ/mol. Of 925 searches of outer waters on ions that had several, 1 ended over 25 kJ/mol above their middle one, or the lower of two. Such a stray is left out, but wouldn't be noticed in a complex with a ligand, which nearly always has only one. In 189 reactions with no outer waters, ωB97M-V/def2-QZVPPD was 2.9 kJ/mol from the main method on average (4.2% of their free energies' mean size). In 189 reactions with no outer waters, ωB97M-V by Psi4 was 0.9 kJ/mol from the main method on average (1.3% of their free energies' mean size).", "runs": "The runs below include those on rival forms, whose warnings needn't apply to the forms that are used."}, "results": [{"model": "with 12 outer waters", "equation": "[Cu(SO₃)(H₂O)₃] + e⁻ ⇌ [Cu(SO₃)(H₂O)₂]⁻ + H₂O", "known_error": "Against 76 potentials that were measured, or follow from measured constants, ωB97M-V's values with 12 outer waters were 0.20 V off on average (34% of their mean size), with a mean error of +0.12. The other methods' average misses were: PBE0-D3(BJ) 0.19, r²SCAN-D4 0.31, CCSD(T) 0.08 (on 12). Between like-charged cases that differ only in the ion or the ligand, the 104 changes were off by 35% of their measured mean size, and 96% of the 83 of 0.2 V or more had the right sign. Within one oxidation state, the 46 changes were off by 14% of their measured mean size, and 100% of the 35 of 0.2 V or more had the right sign. The check of ωB97M-V, whose marks were 0.3 V, 50% and 85%, was passed. For the 5 with this case's charges, the mean error was +0.05, with a standard deviation of 0.33. For the 12 with this ion, the mean error was −0.09, with a standard deviation of 0.09. Too few have this ligand to give an error for those.", "scatter": "Independent searches of one solute's outer waters scatter by about 6 kJ/mol, which here is a standard deviation of about 0.08 in the value.", "standard potential against the hydrogen electrode, in V": {"ωB97M-V": 0.16, "PBE0-D3(BJ)": 0.3, "r²SCAN-D4": 0.1}, "agreement": "The 3 methods agree in sign, and span 0.20, or 125% of ωB97M-V's value. They share the structures and the model of the water, whose errors aren't in that spread."}, {"model": "with no outer waters", "equation": "[Cu(SO₃)(H₂O)₃] + e⁻ ⇌ [Cu(SO₃)(H₂O)]⁻ + 2 H₂O", "known_error": "Against 76 potentials that were measured, or follow from measured constants, ωB97M-V's values with no outer waters were 0.47 V off on average (83% of their mean size), with a mean error of +0.43. The other methods' average misses were: PBE0-D3(BJ) 0.36, r²SCAN-D4 0.27, LC-ωPBE-D3(BJ) 0.44, CCSD(T) 0.29 (on 12). Between like-charged cases that differ only in the ion or the ligand, the 104 changes were off by 29% of their measured mean size, and 99% of the 83 of 0.2 V or more had the right sign. Within one oxidation state, the 46 changes were off by 18% of their measured mean size, and 100% of the 35 of 0.2 V or more had the right sign. The check of ωB97M-V, whose marks were 0.3 V, 50% and 85%, was missed. For the 5 with this case's charges, the mean error was +0.32, with a standard deviation of 0.23. For the 12 with this ion, the mean error was +0.38, with a standard deviation of 0.18. Too few have this ligand to give an error for those.", "standard potential against the hydrogen electrode, in V": {"ωB97M-V": 0.32, "PBE0-D3(BJ)": 0.24, "r²SCAN-D4": -0.03, "LC-ωPBE-D3(BJ)": 0.46}, "agreement": "The 4 methods differ in sign, and span 0.49, or 153% of ωB97M-V's value. They share the structures and the model of the water, whose errors aren't in that spread.", "in_another_continuum": {"ωB97M-V in C-PCM": 0.21}}], "free_energy's_parts_kJ_per_mol, with H₂ as the reductant": {"ωB97M-V energy in a vacuum": 1431.7, "ωB97M-V SMD solvation": -280.3, "the protons' cited hydration": -1112.5, "B3LYP-D4 nuclear motion, with spin and symmetry": -69.8, "total with no outer waters": -30.8, "ωB97M-V change to the model with outer waters": 15.3, "total with 12 outer waters": -15.6}, "species": [{"species": "[Cu(SO₃)(H₂O)₃]", "spin": "doublet", "spins_tried": ["doublet"], "ωB97M-V_⟨S²⟩": 0.753, "coordination_number": 5, "shape": "square pyramidal", "opposite_each_other": ["H₂O and O of SO₃", "H₂O and O of SO₃"], "bonds_to_the_centre": [{"donor": "O of SO₃", "B3LYP-D4_lengths_Å": [1.972, 1.973], "ωB97M-V_bond_orders": [0.3, 0.29]}, {"donor": "H₂O", "B3LYP-D4_lengths_Å": [2.031, 2.033, 2.308], "ωB97M-V_bond_orders": [0.14, 0.14, 0.06]}], "ωB97M-V_charges_e": {"Cu": 1.34, "SO₃": -1.55, "H₂O, on average": 0.07}, "ωB97M-V_spin_on_the_centre": 0.71, "most_positive_proton": {"on": "O", "ωB97M-V_charge_e": 0.442, "B3LYP-D4_bond_length_Å": 0.972}, "ωB97M-V_levels_eV": {"highest filled": -9.067, "lowest empty": -0.619}, "ωB97M-V_dipole_D": 19.38, "ωB97M-V_SMD_solvation_energy_kJ_per_mol": -233.8, "B3LYP-D4_zero_point_energy_kJ_per_mol": 221.3, "symmetry_number": 1, "searched": {"relaxations by the learned potential": 220, "constitutions ranked by DFT": 32, "forms that DFT began to relax": 9}, "other_forms": [{"form": "[Cu(SO₃)(H₂O)₂]", "spin": "doublet", "shape": "square planar", "donors": {"O of SO₃": 2, "H₂O": 2}, "free_energy_above_it_with_no_outer_waters_kJ_per_mol": {"ωB97M-V": 6.3, "PBE0-D3(BJ)": 3.8, "r²SCAN-D4": 6.6, "LC-ωPBE-D3(BJ)": 2.1}}, {"form": "[Cu(SO₃)(H₂O)₄]", "spin": "doublet", "shape": "trigonal bipyramidal", "donors": {"S of SO₃": 1, "H₂O": 4}, "free_energy_above_it_with_no_outer_waters_kJ_per_mol": {"ωB97M-V": 24.8, "PBE0-D3(BJ)": 6.6, "r²SCAN-D4": -3.7, "LC-ωPBE-D3(BJ)": 4.7}}], "B3LYP-D4_harmonic_wavenumbers_cm⁻¹": "43i 58 62 74 81 93 104 118 142 149 202 264 291 351 354 382 407 438 462 470 526 617 627 644 716 828 1054 1577 1581 1582 3737 3739 3760 3810 3811 3835", "B3LYP-D4_atoms_Å": "Cu 0.000 0.000 0.000; O 0.902 -1.662 -0.558; S 0.688 -1.450 -2.119; O 0.016 -0.017 -1.973; O 2.033 -1.245 -2.725; O -0.581 1.934 0.217; O -2.124 -0.779 0.454; O 0.526 -0.081 1.962; H -1.153 2.106 0.985; H -1.067 2.275 -0.552; H -2.704 -0.656 -0.314; H -2.107 -1.740 0.591; H 0.851 -0.957 2.230; H -0.190 0.131 2.585", "its_clusters_with_outer_waters": [{"hydrogen_bonds_given_to_the_outer_waters": 6, "hydrogen_bonds_taken_from_them": 7, "ωB97M-V_charge_on_them_e": 0.07, "B3LYP-D4_bonds_to_the_centre_Å": {"O of SO₃": [2.006, 2.029], "H₂O": [1.983, 2.018, 2.29]}, "ωB97M-V_chemical_potential_less_that_with_no_outer_waters_kJ_per_mol": -24.5}], "the_first_cluster's_B3LYP-D4_atoms_Å": "Cu 0.000 0.000 0.000; O 0.159 -1.802 -0.919; S 0.279 -1.227 -2.390; O 0.026 0.274 -1.987; O 1.731 -1.315 -2.764; O 0.271 1.890 0.535; O -2.239 -0.126 0.465; O 0.564 -0.660 1.822; H -0.550 2.458 0.590; H 0.879 2.335 -0.122; H -2.477 -1.045 0.206; H -2.270 -0.133 1.447; H 0.801 -1.625 1.744; H -0.208 -0.610 2.446; O 3.386 0.583 -1.438; H 2.822 -0.073 -1.900; H 3.379 0.307 -0.490; O -2.385 -3.220 2.601; H -2.393 -3.148 1.621; H -1.607 -3.795 2.796; O 2.007 2.905 -1.222; H 2.528 2.071 -1.379; H 1.566 3.090 -2.066; O -0.119 -4.777 2.950; H 0.302 -4.668 3.816; H 0.441 -4.255 2.325; O -2.293 -2.806 -0.163; H -1.396 -2.625 -0.530; H -2.780 -3.282 -0.852; O -1.868 3.484 0.646; H -2.255 3.535 1.533; H -2.538 2.997 0.095; O 3.406 -0.152 1.228; H 2.498 -0.159 1.581; H 3.644 -1.103 1.142; O 1.260 -3.181 1.213; H 0.929 -2.972 0.315; H 2.244 -3.156 1.133; O 3.710 -3.055 -1.932; H 2.960 -2.483 -2.214; H 3.463 -3.950 -2.211; O 3.922 -2.833 0.753; H 3.919 -2.954 -0.234; H 4.654 -3.367 1.094; O -1.768 -0.666 3.144; H -2.007 -0.381 4.038; H -2.027 -1.627 3.065; O -1.785 1.983 -3.107; H -1.125 1.327 -2.775; H -2.138 1.595 -3.922; O -3.464 1.933 -0.905; H -3.126 1.135 -0.436; H -2.942 1.959 -1.742"}, {"species": "[Cu(SO₃)(H₂O)]⁻", "spin": "singlet", "coordination_number": 2, "shape": "linear", "opposite_each_other": ["H₂O and S of SO₃"], "bonds_to_the_centre": [{"donor": "S of SO₃", "B3LYP-D4_lengths_Å": [2.179], "ωB97M-V_bond_orders": [0.47]}, {"donor": "H₂O", "B3LYP-D4_lengths_Å": [1.948], "ωB97M-V_bond_orders": [0.15]}], "ωB97M-V_charges_e": {"Cu": 0.55, "SO₃": -1.64, "H₂O": 0.09}, "most_positive_proton": {"on": "O", "ωB97M-V_charge_e": 0.446, "B3LYP-D4_bond_length_Å": 0.973}, "ωB97M-V_levels_eV": {"highest filled": -8.386, "lowest empty": 0.663}, "ωB97M-V_dipole_D": 21.18, "ωB97M-V_SMD_solvation_energy_kJ_per_mol": -452.4, "B3LYP-D4_zero_point_energy_kJ_per_mol": 95.4, "symmetry_number": 1, "searched": {"relaxations by the learned potential": 220, "constitutions ranked by DFT": 25, "forms that DFT began to relax": 9}, "B3LYP-D4_harmonic_wavenumbers_cm⁻¹": "76 82 90 182 184 238 416 440 465 470 610 619 958 999 1001 1583 3731 3799", "B3LYP-D4_atoms_Å": "Cu 0.000 0.000 0.000; O -2.697 1.391 0.193; S -1.850 0.486 1.045; O -2.618 -0.774 1.337; O -1.542 1.183 2.341; O 1.631 -0.420 -0.978; H 1.913 -1.351 -0.937; H 2.414 0.102 -0.729", "forms_compared_with_outer_waters": {"about": "Each is from its own search, and as DFT left it. Their free energies are by ωB97M-V and the learned potential's vibrations, and are unsure by about 10 kJ/mol. ", "forms": [{"form": "[Cu(SO₃)(H₂O)₂]⁻", "spin": "singlet", "shape": "trigonal planar", "donors": {"S of SO₃": 1, "H₂O": 2}, "free_energy_kJ_per_mol": 0}, {"form": "[Cu(SO₃)(H₂O)₂]⁻", "spin": "singlet", "shape": "T-shaped", "donors": {"S of SO₃": 1, "H₂O": 2}, "free_energy_kJ_per_mol": 2}]}, "its_clusters_with_outer_waters": [{"its_form_in_this_cluster": {"form": "[Cu(SO₃)(H₂O)₂]⁻", "spin": "singlet", "shape": "trigonal planar", "donors": {"S of SO₃": 1, "H₂O": 2}}, "hydrogen_bonds_given_to_the_outer_waters": 2, "hydrogen_bonds_taken_from_them": 7, "ωB97M-V_charge_on_them_e": -0.32, "B3LYP-D4_bonds_to_the_centre_Å": {"S of SO₃": [2.201], "H₂O": [2.039, 2.118]}, "ωB97M-V_chemical_potential_less_that_with_no_outer_waters_kJ_per_mol": -34.3}], "the_first_cluster's_B3LYP-D4_atoms_Å": "Cu 0.000 0.000 0.000; O -2.838 0.652 1.164; S -1.438 0.326 1.634; O -1.535 -0.870 2.555; O -0.966 1.509 2.480; O 1.955 -0.532 -0.223; H 2.343 -0.814 0.654; H 2.525 0.178 -0.558; O -3.817 3.318 -1.853; H -3.713 3.416 -0.869; H -3.097 3.841 -2.235; O 1.412 0.700 5.356; H 2.156 0.807 5.967; H 1.689 1.120 4.503; O -2.879 -0.492 4.933; H -2.464 -0.708 4.063; H -2.342 0.280 5.226; O 2.807 -1.435 2.122; H 2.063 -1.500 2.782; H 3.529 -0.985 2.585; O 0.760 -1.615 3.888; H -0.060 -1.334 3.415; H 0.959 -0.881 4.509; O -5.314 0.546 4.176; H -4.449 0.169 4.477; H -5.921 0.384 4.913; O -3.161 0.625 -1.601; H -3.396 1.563 -1.792; H -3.098 0.591 -0.617; O 1.765 1.666 2.824; H 0.794 1.612 2.649; H 2.139 0.915 2.335; O -3.548 3.331 0.855; H -2.694 3.765 1.079; H -3.352 2.377 1.005; O -1.209 1.724 5.221; H -0.314 1.408 5.470; H -1.185 1.695 4.236; O -0.956 4.090 1.602; H -0.888 3.146 1.887; H -0.370 4.162 0.834; O -0.577 0.129 -2.034; H -0.143 0.846 -2.521; H -1.548 0.366 -1.996"}], "run_times": ["a search by a learned potential (OrbMol-v2, with a cheap continuum), with single points and forces by B3LYP-D4 in C-PCM water in PySCF, 2 runs (14 to 20 atoms): 263 to 681 s each on 16 vCPUs (AMD EPYC, Intel Xeon).", "relaxation of the likeliest forms by B3LYP-D4 in C-PCM water, in PySCF, 2 runs (14 to 20 atoms): 560 to 910 s each on 8 vCPUs (AMD EPYC).", "a search by a learned potential (OrbMol-v2, with a cheap continuum), with single points by B3LYP-D4 in C-PCM water in PySCF (3 atoms): 18 s on 8 vCPUs (AMD EPYC).", "relaxation of the likeliest forms by B3LYP-D4 in C-PCM water, in PySCF (3 atoms): 17 s on 4 vCPUs (AMD EPYC).", "vibrations by B3LYP-D4 in C-PCM water, in PySCF, 3 runs (2 to 8 atoms): 5 to 132 s each on 4 vCPUs (AMD EPYC).", "def2-TZVPD single points in PySCF, in four functionals in SMD water, and in ωB97M-V also in C-PCM and a vacuum, 9 runs (2 to 20 atoms): 5 to 1,227 s each on 4 vCPUs (AMD EPYC, Intel Xeon).", "vibrations by B3LYP-D4 in C-PCM water, in PySCF, 3 runs (11 to 17 atoms): 164 to 399 s each on 16 vCPUs (AMD EPYC, Intel Xeon).", "a search for forms with more bound waters by a learned potential (OrbMol-v2, with a cheap continuum), with single points by B3LYP-D4 in C-PCM water in PySCF, 2 runs (14 to 17 atoms): 48 to 68 s each on 8 vCPUs (AMD EPYC, Intel Xeon).", "a search of outer waters by a learned potential (OrbMol-v2, with a cheap continuum), 4 runs (44 to 53 atoms): 715 to 772 s each on 32 vCPUs (AMD EPYC).", "relaxation with outer waters by B3LYP-D4 in C-PCM water, in PySCF, 4 runs (44 to 53 atoms): 765 to 2,543 s each on 16 vCPUs (AMD EPYC, Intel Xeon).", "def2-TZVPD single points in PySCF, in three functionals in SMD water, 3 runs (44 to 50 atoms): 647 to 2,073 s each on 16 vCPUs (AMD EPYC).", "def2-TZVPD single points in PySCF, in three functionals in SMD water (53 atoms): 936 s on 32 vCPUs (AMD EPYC).", "vibrations with outer waters by B3LYP-D4 in C-PCM water, in PySCF, 4 runs (44 to 53 atoms): 1,820 to 3,842 s each on 32 vCPUs (AMD EPYC).", "relaxation by B3LYP-D4 in C-PCM water, in PySCF (2 atoms): 17 s on 4 vCPUs (AMD EPYC)."]}